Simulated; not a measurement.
{"formula": "ScMn2B2", "space_group": "I4/mmm", "property": "altermagnetism and spin splitting", "method": {"name": "r²SCAN", "program": "dft", "known_error": "Its classing of a given order agreed with a second analysis for all 137 antiferromagnets in our tests, so it is as sure as the calculated order and structure."}, "notes": ["In the calculated order, spins are opposed in all of the Mn–Mn pairs at 2.44 Å and in none at 3.45 Å. The real crystal's pattern can be another.", "The remaining notes are on the crystal's structure and ground state.", "r²SCAN can give a metal moments that are too large, or that the real one lacks, and can choose the wrong order."], "structure": {"cell": {"a": 3.448, "c": 9.24}, "sites": [["Sc", "2a", 0, 0, 0], ["Mn", "4d", 0, 0.5, 0.25], ["B", "4e", 0, 0, 0.4034]], "relaxed_in": "r²SCAN", "starting_structure": "a calculated one, made by putting other elements into a structure from the Materials Project or the Crystallography Open Database and relaxing it with the learned potential PET-OMat"}, "values": {"is_altermagnet": false, "largest_spin_moment_within_a_sphere_μB": 2.44}, "ground_state": {"method": "r²SCAN", "program": "dft", "energy_above_hull_meV_per_atom": 53, "magnetic_order": "antiferromagnetic"}, "notes_on_the_results": {"notes": ["It isn't an altermagnet, since an inversion takes one spin's atoms to the other's, which makes the two spins' bands the same at every k-point. None of the orders that were searched is one."]}}